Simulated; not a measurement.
{"formula": "Li2Pt(IO3)6", "space_group": "P3", "property": "point defect", "of": {"defect": "N on O's site", "site": ["O", "3d", 0.5294, 0.3875, 0.3231]}, "method": {"name": "r²SCAN supercell at one k-point, searched from several starting structures in PBEsol, corrected for its size, and set against HSE06's band edges", "program": "VASP 6.6.1, with our DFT code for the band edges and the permittivity, and pydefect 0.10.1 for the correction", "known_error": "Twenty-four acceptors' levels were 0.26 eV from measured ones on average, and mostly too deep; formation energies were 0.5 eV off for Schottky and Frenkel pairs, nearly all in halides, and a like calculation of neutral oxygen vacancies was 0.8 eV off."}, "notes": ["The remaining notes are on the crystal's structure and ground state.", "In our tests on compounds of Rh, Ir, Pd, Pt or Au with oxygen or a halogen, the gap in r²SCAN was typically 30 to 50% narrower than HSE06's, which may itself be too wide."], "caution": "Some of these results are doubtful; see the notes after them.", "values": {"host_band_gap_eV": 3.54, "stable_charges": [3, 2, 1, 0, -1], "transition_levels": [{"charges": "+3/+2", "above_valence_band_eV": 1.0, "below_conduction_band_eV": 2.54}, {"charges": "+2/+1", "above_valence_band_eV": 1.28, "below_conduction_band_eV": 2.25}, {"charges": "+1/0", "above_valence_band_eV": 1.52, "below_conduction_band_eV": 2.02}, {"charges": "0/-1", "above_valence_band_eV": 2.23, "below_conduction_band_eV": 1.31}], "formation_energy_with_fermi_level_at_valence_band_top_eV": {"+3": 0.62, "+2": 1.62, "+1": 2.9, "0": 4.42, "-1": 6.65}, "formation_energy_with_fermi_level_in_mid_gap_eV": 4.42, "growth_for_these_energies": {"chemical_potentials_from_elements_at_0_K_eV": {"N": -1.03, "O": 0.0}, "in_equilibrium_with": ["N₂ gas at 1000 K and 1 bar", "solid PtO₂ from the Materials Project", "solid LiIO₃ from the Materials Project"]}, "unpaired_electrons": {"+3": 0, "+2": 1, "+1": 0, "0": 1, "-1": 0}, "capture_of_a_carrier": {"charge_before": -1, "captures": "hole", "zero_phonon_line_eV": 2.23, "relaxation_energy_eV": 0.77, "mean_phonon_energy_meV": 58, "huang_rhys_factor": 13.3, "classical_barrier_to_nonradiative_capture_eV": 0.68, "emission_peak_if_radiative_eV": 1.45, "emission_width_at_300_K_eV": 0.56}}, "structure": {"cell": {"a": 9.285, "c": 5.289}, "sites": [["Li", "1a", 0, 0, 0], ["Li", "1b", "1/3", "2/3", 0.4549], ["Pt", "1c", "2/3", "1/3", 0.553], ["I", "3d", 0.0072, 0.3612, 0.9132], ["I", "3d", 0.3048, 0.3024, 0.4236], ["O", "3d", 0.057, 0.2149, 0.7768], ["O", "3d", 0.1135, 0.5337, 0.6994], ["O", "3d", 0.1717, 0.7229, 0.2343], ["O", "3d", 0.2189, 0.1233, 0.2195], ["O", "3d", 0.463, 0.2088, 0.7655], ["O", "3d", 0.5294, 0.3875, 0.3231]], "relaxed_in": "r²SCAN", "starting_structure": "a guess, made by putting other elements into another crystal's structure, and relaxing or resizing it with learned potentials"}, "ground_state": {"method": "r²SCAN", "program": "our DFT code", "energy_above_hull_meV_per_atom": 0, "magnetic_order": "none"}, "notes_on_the_results": {"notes": ["Charges from +3 to −1 were calculated, in a supercell of 81 atoms whose images lie 10.7 Å apart. There, at one mean-value k-point, away from Γ, VASP relaxed 18 defect structures with PBEsol, and then, with r²SCAN, the best at each charge that the defect held. A relaxation stops, often at its first step in the second functional, once it is predicted to gain under 4 meV more in the first or 8 meV in the second, and that gain is counted. One that runs out of steps may have up to 50 meV left. The size correction (after Kumagai and Oba) uses a static permittivity of 7.0 to 9.1 by axis. Of three sites it is on the one that is lowest at a charge of −1, by 0.43 and 0.66 eV in PBEsol. Its other charges were started only there, and on another site its levels may differ. Of the six sites that O has, only three were calculated.", "Aligned by the mean electrostatic potential, HSE06's valence-band top lies 0.78 eV below r²SCAN's, and its conduction-band bottom 0.40 eV above r²SCAN's, whose gap is 2.35 eV with the supercell's settings. These values leave out spin–orbit coupling, which narrows the ground state's gap by 0.04 eV. Unless it is said below, a deep level stays put while those edges move, so its depth changes by that edge's shift.", "At a charge of −1, it has 1 I at 1.89 Å and 1 Pt at 2.00 Å, where O had 1 I at 1.90 Å and 1 Pt at 2.00 Å. At a charge of 0, with one unpaired electron and 71% of the atoms' spin on one N, it has 1 Pt at 1.94 Å and 1 I at 2.03 Å, where O had 1 I at 1.90 Å and 1 Pt at 2.00 Å. At a charge of +1, it has 1 O at 1.23 Å and 1 Pt at 1.98 Å, where O had 1 I at 1.90 Å and 1 Pt at 2.00 Å (of which 1 I is now 2.75 Å away), and lies 0.6 Å off the site, and one O atom has moved 1.2 Å towards the defect's site. At a charge of +2, with one unpaired electron and 70% of the atoms' spin on one N and one O, it has 1 O at 1.24 Å and 1 Pt at 1.99 Å, where O had 1 I at 1.90 Å and 1 Pt at 2.00 Å (of which 1 I is now 2.30 Å away), and lies 0.6 Å off the site, and one O atom has moved 1.5 Å towards the defect's site. At a charge of +3, it has 1 O at 1.19 Å and 1 Pt at 1.93 Å, where O had 1 I at 1.90 Å and 1 Pt at 2.00 Å (of which 1 I is now 2.54 Å away), and lies 0.8 Å off the site, and one O atom has moved 1.7 Å towards the defect's site.", "By these energies the crystal can't form from I₂ and O₂ at 1000 K and 1 bar (−1.06 eV for I and −1.10 eV for O), so the growth that needs the least of those gases is taken, whether or not it is the best.", "At a charge of −1 the defect can capture a hole from the valence-band top, which frees 2.23 eV. The atoms then move, by 3.7 amu^½ Å in mass-weighted distance, and give 0.77 eV to phonons, so the emission peaks at 1.45 eV. Of that relaxation, 0.21 eV is the correction for the cell's size, mostly for the ions' polarisation beyond it. The motion and its forces are only those within the cell. By the forces that set off that motion, the phonons' mean energy is 58 meV, and so the Huang–Rhys factor is 13. That makes the band 0.50 eV wide at half its height in the cold, and 0.56 eV at 300 K. The two states' parabolas cross 0.68 eV up, which is the classical barrier to capture without light. Any error in HSE06's gap passes into these energies. Stiff modes rule the phonons' mean energy, so the Huang–Rhys factor is a lower bound. The hole is taken from its band's edge, though by this method it first traps itself in this crystal, by perhaps 0.27 eV, which would lower the zero-phonon line by as much. In our tests in GaN, this method's emission peaks were 0.15 to 0.9 eV too low.", "At a charge of −1 at least one starting structure didn't settle, or rearranged the whole cell, and is left out.", "The charge +1 is stable by only 0.12 eV, which is within this method's error, so it may not be stable at all. Only the nearest neighbours are listed, so longer bonds may be left out. In such a compound of Pt, HSE06's gap may be too wide as well as too narrow, and the levels' depths err with it. The edges' error also passes into the formation energies of charged states, and of those with a shallow or localised carrier."]}, "run_times": {"this_property": ["Our DFT code, r²SCAN single point (27 atoms, 36 k-points): 47 s on 4 vCPUs (Intel Xeon).", "Our DFT code, HSE06 single point with band energies (27 atoms, 36 k-points, bands at 4 k-points): 3.2 min on 16 vCPUs (AMD EPYC).", "Our DFT code, r²SCAN single point with band energies (27 atoms, 48 k-points, bands at 4 k-points): 47 s on 4 vCPUs (Intel Xeon).", "Our DFT code, r²SCAN DFPT Γ-point phonons, permittivity and Born charges with their ground state (27 atoms, 36 k-points, further k-points of its own for the field's response): 3.4 min on 16 vCPUs (Intel Xeon).", "pydefect, finite-size charge corrections, 20 runs: 2 to 3 s each on 4 vCPUs, summing to 42 s.", "Its runs, timed or not, include those on the perfect crystal, and any on an element, but not those behind its hull of competing phases."]}}